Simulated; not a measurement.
{"title": "F₂ breaking the last Ge–Ge back bond of (*Ge)GeF₃, on Ge(111), with one H on each top Ge atom (after 2 HF)", "sort": "cleavage of the last back bond", "process": "chemical etching, by neutral molecules or atoms in a vacuum, with no ions, light or solvent", "equation": "(*Ge)GeF₃ + F₂(g) → *GeF + GeF₄(g)", "notation": "A star marks an atom that is bound to the rest of the solid, a dot a dangling bond, and (g) one molecule or atom in the gas.", "surface": "Ge(111), with one H on each top Ge atom. On the reacting Ge atom, F took the place of H. The surface had already been through (*Ge)₃GeF + HF(g) → (*Ge)₂GeF₂ + *GeH. Then came (*Ge)₂GeF₂ + HF(g) → (*Ge)GeF₃ + *GeH. Each earlier step gave the lowest such product that a search found, whatever its barrier.", "molecules": ["F₂, fluorine"], "series": [{"series": "A molecule breaks one of a surface atom's bonds (the proton's relay: none; the surface: Ge(111), with one H on each top Ge atom; the site: 1; the bond: to *Ge (a back bond); the atom's end groups: F₃; the atom's bonds to the solid: 1; the earlier steps: 2 × HF)", "what_changes": "the etchant", "here": "F₂"}, {"series": "A molecule breaks one of a surface atom's bonds (the etchant: F₂; the proton's relay: none; the atom's end groups: F₃; the atom's bonds to the solid: 1; the earlier steps: 2 × HF; the kind of bond: one to the solid)", "what_changes": "the surface and its site", "here": "Ge(111), with one H on each top Ge atom; site 1; (*Ge)GeF₃; bond to *Ge (a back bond)"}, {"series": "A molecule breaks one of a surface atom's bonds (the etchant: F₂; the proton's relay: none; the surface: Ge(111), with one H on each top Ge atom; the site: 1; the atom's end groups at first: F; the kind of bond: one to the solid; the earlier steps' gas: HF)", "what_changes": "the number of earlier steps on that atom", "here": "2, (*Ge)GeF₃, bond to *Ge (a back bond)"}, {"series": "A molecule breaks one of a surface atom's bonds (the etchant: X₂; the proton's relay: none; the surface: Ge(111), with one H on each top Ge atom; the site: 1; the bond: to *Ge (a back bond); the atom's end groups: X₃; the atom's bonds to the solid: 1; the earlier steps: 2 × HX)", "what_changes": "the halogen X", "here": "F"}], "method": {"slab": "The slab was cut from the bulk crystal, with 3 bilayers and an H-capped back. The lowest bilayer and its H are held. For this record DFT relaxed all but the 27 held atoms of the slab's 76 (Ge₅₄H₁₉F₃), in a periodic cell of 12.00 by 12.00 Å at 120° (1.25 nm²) that is 25 Å high. The cell's sides and the held atoms' places were set beforehand, with our DFT code, another plane-wave PAW code.", "dft": "Plane-wave PAW DFT in VASP 6.6.1, with a cutoff of 500 eV, a 2×2 mesh of k-points shifted from Γ by 0.5 and 0.5 of a step, Gaussian smearing of 0.01 eV and a dipole correction. Each gas is one molecule in a box, at the same cutoff. The PAW datasets are VASP's F_GW_new, Ge_GW, Ge_d and H_GW, whose projectors are applied in real space on slabs. Of an element's two, the one with the d shell as valence is for its atoms in the bonds that the search named, those that leave, those bound to N, O or F before the step, and a gas's. Structures were converged on r²SCAN+rVV10's own forces, to 0.03 eV/Å unless a doubt says otherwise, by our optimiser, in which a learned potential only chooses the next point. Each energy is then a single point from a fresh start, with its total moment held at a whole number. Where a closed shell on a slab had orbitals that polarise easily, or a narrow gap, a start with opposed moments was tried too, and a triplet if that won, if the gap was narrow or, in r²SCAN+rVV10, if one atom had filled and empty levels close together. A molecule with a small gap was tried at other total moments. Other methods began from r²SCAN+rVV10's moments, and on a slab kept an open shell's total. The lowest state is given, and that search can miss a lower one. The values in HSE06-D3(BJ), rev-vdW-DF2 and RPBE are such single points on r²SCAN+rVV10's structures, and not those methods' own minima or saddles. RPBE has no dispersion term, so can put a state that dispersion binds, as it does a large adsorbed molecule, far too high. Short launches in RPBE start each run, seed its spins, and print the charges of r²SCAN+rVV10's orbitals, which they then hold still. Their energies and forces, of which VASP can warn, aren't used. HSE06's exact exchange is on VASP's coarser grid (PRECFOCK = Fast), which by an estimate puts about 1% of such cases off by 0.02 to 0.05 eV, or over 10% of a small value.", "search": "Paths were searched with the potential PET-MAD (PET-MAD-S 1.6, learned from r²SCAN without spin), with D3(BJ) added. From 1 choice of reacting atoms it relaxed 80 poses with the bonds half made, tried to climb from 16 of them to saddles, and drove the bonds from 26 other starts, and found 0 paths. A path, or another reaction altogether, may exist. Beside those counts, a second search from 40 new starts, with another learned potential, offered DFT no further path. Paths that begin after some other reaction were refused. That was so for 3 of the first search's tries, so another reaction may come first. The lowest product was also sought by a second search, from new starts. A further try sought open lines along which to lead the etchant to the bond, but none looked promising in PET-MAD, so DFT followed none.", "zero_point_terms": "They are harmonic, from the vibrations of 12 atoms at and around the reacting bonds, with all the others held. DFT's are from central differences of 0.03 Å, which soften the turning of an X–H, so that a free H₂'s or HF's reads up to about 200i cm⁻¹. "}, "known_errors": ["Where 17 saddles from the same search were set against experiments, mostly for small molecules on silicon and metals, r²SCAN+rVV10's energy from the gas was off by 0.38 eV on average (70% of their mean size), and too low in 16. Against seven measured activation energies of eliminations from silanes, halodisilanes and germanes in the gas, r²SCAN+rVV10 with zero-point terms was off by 0.18 eV on average (8%), and missed our mark on the changes between like reactions (0.28 eV off, or about 100% of their mean size). On those molecules ωB97M-V (7%) and CCSD(T) (5%) met our marks. The highest step of one atom's removal didn't predict the measured activation energies of eight whole etches of Si and SiO₂, and missed our mark. Three of those, all by halogens or their atoms, had a stage for which no path to a stable product was found, and the other five were off by 0.8 eV on average (about 80%). These checks, and any counts of repeated searches, are from calculations in our DFT code, another code. The quickest 26 of 28 steps that were searched afresh in both codes had the same sort of outcome, though in one a search found only a part of the path. Their r²SCAN+rVV10 barriers and other energies differed by a mean 0.018 eV (under 2%), and by at most 0.05 eV but for two reaction energies (0.13 and 0.28 eV), whose searches probably found different products. The other 2 weren't compared.", "In a random 44 steps with a whole barrier, a harder search from another seed moved that by a mean 0.04 eV (3%), and lowered no highest saddle by over 0.05 eV, but in two it found only a barrier 0.3 or 0.5 eV (5 or 48%) higher. Of eight with a partial or stray path, it lowered one by 1.05 eV (75% of those barriers' mean). Of 11 with no barrier, it gave a saddle in one. ", "Energies are electronic ones, extrapolated to no smearing, with no zero-point, thermal or entropy terms and no spin–orbit coupling. They hold for this slab and coverage, and the slab's size wasn't varied for this case.", "A surface that earlier steps prepared may not be in its lowest form. ", "The earlier steps leave the group in a pit, where its neighbours' new atoms can press on it, and its leaving relieves that strain. "], "doubts": ["In this step both of the molecule's halves form new bonds. A step in which one atom is taken and the rest escapes as a radical wasn't searched, and may be easier."], "reacting_bonds": {"mechanism_searched": "The reacting Ge atom gains F, and the Ge atom from which it parts gains F.", "where_the_product's_search_began": "directly", "bonds_to_form": ["Ge46–F77", "Ge40–F78"], "bonds_to_break": ["F77–F78", "Ge46–Ge40"]}, "outcome": "No path for this step was found, so the barrier is unknown. The search ended thus: “The search with the potential found no path.” The product is the lowest that a separate search with the potential found, relaxed by DFT.", "values": [{"quantity": "barrier", "definition": "No path was found.", "eV": null}, {"quantity": "reaction energy", "definition": "The energy of the products apart less that of the reactants apart. It's negative where the step releases energy.", "eV": {"r²SCAN+rVV10": -5.67, "HSE06-D3(BJ)": -5.57, "rev-vdW-DF2": -5.33, "RPBE": -5.72}, "agreement": "The slab's 3 methods with dispersion agree on the sign, and span 0.34 eV, or 6% of r²SCAN+rVV10's value. RPBE, without dispersion, has the same sign as r²SCAN+rVV10.", "zero_point_term_to_add_eV": {"r²SCAN+rVV10": 0.04}}], "states": {"about": "All of these are r²SCAN+rVV10's, unless a key names another method. An atom's number is its place in the cell, and a bonded neighbour is any atom within about 1.3 times the sum of the covalent radii, which at a saddle can be a mere contact. Stiff vibrations are the harmonic ones above 1300 cm⁻¹, of the atoms around the reacting bonds alone. A slab's gap and edges are those of the whole thin slab at its k-points, surface states and underside included, so they aren't the material's own. Those points omit Γ, so they can overstate even the slab's gap, and serve only to compare states. Where a molecule has no bound empty level, its LUMO is a state of its box. The dipole is the whole cell's, and is positive where its positive end is on top. Bader's charges are left out where their basins were doubtful, and on a slab with covalent bonds between like atoms, where their signs can mislead. Hirshfeld's are on another scale, and are usually several times smaller. ", "in_order": [{"state": "the surface before the step", "is": "a minimum", "lengths_Å": {"Ge46–Ge40": 2.48}, "stiff_vibrations_per_cm": [2090, 2114], "bonded_neighbours_Å": {"Ge40": "Ge50 2.43, Ge49 2.45, Ge46 2.48, Ge31 2.52", "Ge46": "F73 1.74, F72 1.74, F75 1.74, Ge40 2.48"}, "hirshfeld_charges_e": {"Ge40": 0.04, "Ge46": 0.47}, "gap_eV": {"r²SCAN+rVV10": 1.47, "HSE06-D3(BJ)": 1.85}, "band_edges_from_the_vacuum_eV": {"r²SCAN+rVV10": {"highest_filled": -5.44, "lowest_empty": -3.98}, "HSE06-D3(BJ)": {"highest_filled": -5.63, "lowest_empty": -3.78}}, "dipole_e_Å": -0.51}, {"state": "the arriving gas", "is": "a molecule of F₂", "lengths_Å": {"F77–F78": 1.4}, "bonded_neighbours_Å": {"F77": "F78 1.40", "F78": "F77 1.40"}, "hirshfeld_charges_e": {"F77": 0.0, "F78": 0.0}, "homo_lumo_gap_eV": {"r²SCAN+rVV10": 4.66, "HSE06-D3(BJ)": 7.13}}, {"state": "the surface after the step", "is": "a minimum", "lengths_Å": {"Ge40–F78": 1.79}, "stiff_vibrations_per_cm": [2078, 2081], "bonded_neighbours_Å": {"Ge40": "F78 1.79, Ge49 2.41, Ge50 2.41, Ge31 2.50", "F78": "Ge40 1.79"}, "hirshfeld_charges_e": {"Ge40": 0.18, "F78": -0.22}, "gap_eV": {"r²SCAN+rVV10": 1.6, "HSE06-D3(BJ)": 1.93}, "band_edges_from_the_vacuum_eV": {"r²SCAN+rVV10": {"highest_filled": -4.88, "lowest_empty": -3.28}, "HSE06-D3(BJ)": {"highest_filled": -5.06, "lowest_empty": -3.13}}, "dipole_e_Å": -0.09}, {"state": "the leaving gas", "is": "a molecule of GeF₄", "lengths_Å": {"Ge46–F77": 1.69}, "bonded_neighbours_Å": {"Ge46": "F72 1.69, F77 1.69, F73 1.69, F75 1.69", "F77": "Ge46 1.69"}, "hirshfeld_charges_e": {"Ge46": 0.79, "F77": -0.2}, "homo_lumo_gap_eV": {"r²SCAN+rVV10": 8.15, "HSE06-D3(BJ)": 9.75}}]}, "structures": {"about": "Positions in Å of the reacting groups and the atoms that hold them, with the vacuum along +z. The minima and saddles are r²SCAN+rVV10's. The slab is periodic in its plane, so two bonded atoms may be printed a cell apart.", "the surface before the step": "Ge31 5.93 8.04 11.72; Ge40 6.18 8.19 14.22; Ge46 4.96 7.35 16.22; Ge49 8.16 6.93 14.89; Ge50 6.10 10.54 14.89; F72 3.28 7.27 16.65; F73 5.56 8.36 17.50; F75 5.52 5.79 16.76", "the surface after the step": "Ge31 5.95 8.05 11.70; Ge40 6.25 8.23 14.18; Ge49 8.16 6.92 14.88; Ge50 6.08 10.53 14.88; F78 5.10 7.56 15.38"}, "run_times": ["r²SCAN+rVV10 relaxation in VASP, with the learned potential PET-MAD choosing the steps (72 atoms): 2,576 s on 16 vCPUs (AMD EPYC).", "r²SCAN+rVV10 single point in VASP, after a rough start in RPBE, 15 runs (72 to 78 atoms): 229 to 9,783 s each on 32 vCPUs (AMD EPYC, Intel Xeon).", "search for the lowest product with the learned potential PET-MAD and D3(BJ), 3 runs (74 to 78 atoms): 107 to 142 s each on 16 vCPUs (AMD EPYC, Intel Xeon).", "r²SCAN+rVV10 relaxation in VASP, with the learned potential PET-MAD choosing the steps, 12 runs (72 to 78 atoms): 307 to 988 s each on 32 vCPUs (AMD EPYC, Intel Xeon).", "r²SCAN+rVV10 relaxation of a molecule in VASP, with the learned potential PET-MAD choosing the steps, 4 runs (2 to 5 atoms): 99 to 127 s each on 8 vCPUs (AMD EPYC, Intel Xeon).", "r²SCAN+rVV10 single point of a molecule in VASP, after a rough start in RPBE, 4 runs (2 to 5 atoms): 93 to 116 s each on 8 vCPUs (AMD EPYC, Intel Xeon).", "relaxations with the learned potential PET-MAD and D3(BJ) (76 atoms): 127 s on 8 vCPUs (Intel Xeon).", "search for the step's paths with the learned potential PET-MAD and D3(BJ), 2 runs (78 atoms): 2,528 to 4,771 s each on 16 vCPUs (AMD EPYC).", "starts for a second search with the learned potential PET-MAD and D3(BJ), 2 runs (78 atoms): 241 to 298 s each on 8 vCPUs (AMD EPYC).", "searches for saddles and their ends with a learned potential, and not DFT, 2 runs (78 atoms): 229 to 336 s each on one shared H100.", "first guesses at the step's saddles with the learned potential PET-MAD and D3(BJ) (78 atoms): 292 s on 16 vCPUs (AMD EPYC).", "relaxations with a learned potential, and not DFT (73 atoms): 13 s on one shared H100.", "checks of the proposed structures with the learned potential PET-MAD and D3(BJ) (78 atoms): 31 s on 8 vCPUs (AMD EPYC).", "rev-vdW-DF2 single point of a molecule in VASP, after a rough start in RPBE, 2 runs (2 to 5 atoms): 37 to 82 s each on 8 vCPUs (AMD EPYC, Intel Xeon).", "RPBE single point of a molecule in VASP, after a rough start in RPBE, 2 runs (2 to 5 atoms): 24 to 48 s each on 8 vCPUs (AMD EPYC, Intel Xeon).", "HSE06-D3(BJ) single point of a molecule in VASP, after a rough start in RPBE, 2 runs (2 to 5 atoms): 30 to 34 s each on 8 vCPUs (AMD EPYC, Intel Xeon).", "rev-vdW-DF2 single point in VASP, after a rough start in RPBE, 5 runs (73 to 78 atoms): 250 to 4,523 s each on 16 vCPUs (AMD EPYC, Intel Xeon).", "RPBE single point in VASP, after a rough start in RPBE, 5 runs (73 to 78 atoms): 161 to 2,308 s each on 16 vCPUs (AMD EPYC).", "HSE06-D3(BJ) single point in VASP, after a rough start in RPBE, 5 runs (73 to 78 atoms): 781 to 1,828 s each on 32 vCPUs (AMD EPYC, Intel Xeon).", "r²SCAN+rVV10 force constants by finite differences in VASP, 5 runs (73 to 78 atoms): 4,499 to 9,431 s each on 32 vCPUs (AMD EPYC, Intel Xeon).", "r²SCAN+rVV10 force constants by finite differences in VASP, 2 runs (2 to 5 atoms): 323 to 847 s each on 8 vCPUs (AMD EPYC, Intel Xeon).", "r²SCAN+rVV10 search for saddles and their ends in VASP, with the learned potential PET-MAD choosing the steps (78 atoms): 26,404 s on 32 vCPUs (AMD EPYC).", "search for open lines to the bond with the learned potential PET-MAD and D3(BJ) (78 atoms): 319 s on 16 vCPUs (Intel Xeon)."]}